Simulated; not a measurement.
{"formula": "MgAg3ZnGa", "space_group": "P2_1/m", "property": "orbital make-up of the electronic states", "method": {"name": "r²SCAN, with Löwdin's projections of the states", "program": "our DFT code", "known_error": "In our tests on 61 crystals, our DFT code and VASP agreed within 0.05 eV on a centre and 1 point on a share nine times in ten, but another choice of orbitals often changes a share by 10 to 60% of itself, and typically moves a centre by 0.1 eV, or by 0.3 for an early metal's d and 0.7 for a metal's p."}, "notes": ["Our DFT code projects the states on free atoms' orbitals, made orthogonal by Löwdin's method, and our own script averages over energy, so counts and shares are approximate.", "A shell's centre is the mean energy of the middle 80% of its filled states, over all its element's atoms, and its marks are the means around their 10% and 90% points. Its count includes its share of the bonds, so a formally empty shell has one too.", "In our tests against measurement (in arXiv:1505.05245 and arXiv:2007.11150), r²SCAN put the d states of Zn and Cd 1.6 to 3.2 eV too high.", "Energies are from the Fermi level, and states are counted down to −12 eV, or −17 for Zn 3d, Ga 4s and Ga 4p. A shell may have gaps between its marks, so its centre is a mean and needn't be a level. Weight in a distant band can pull a mark far out, and the centre too.", "Densities of states are of both spins, and are converged to about 5%, except beside narrow peaks and in dips. Those at the Fermi level are averaged over about 0.1 eV, so beside a steep edge they take in its tail."], "caution": "Some of these results are doubtful; see the notes after them.", "structure": {"cell": {"a": 7.702, "b": 2.964, "c": 9.25, "beta": 104.79}, "sites": [["Mg", "2e", 0.0684, 0.25, 0.356], ["Ag", "2e", 0.2136, 0.25, 0.8519], ["Ag", "2e", 0.7161, 0.25, 0.3928], ["Ag", "2e", 0.855, 0.25, 0.8987], ["Zn", "2e", 0.4668, 0.25, 0.1166], ["Ga", "2e", 0.5926, 0.25, 0.6398]], "relaxed_in": "r²SCAN", "starting_structure": "a calculated one from the Alexandria database"}, "values": {"filled_shells": {"Ag 4d": {"electrons_per_atom": 9.8, "centre_eV": -5.24, "lower_mark_eV": -6.3, "upper_mark_eV": -4.0}, "Zn 3d": {"electrons_per_atom": 10.0, "centre_eV": -7.78, "lower_mark_eV": -8.1, "upper_mark_eV": -7.1}, "Ga 4s": {"electrons_per_atom": 1.4, "centre_eV": -6.14, "lower_mark_eV": -9.8, "upper_mark_eV": -1.4}, "Ga 4p": {"electrons_per_atom": 2.7, "centre_eV": -3.72, "lower_mark_eV": -8.0, "upper_mark_eV": -0.7}}, "states_at_the_fermi_level_per_eV_per_atom": 0.25, "mean_states_per_eV_per_atom_in_ranges_from_the_fermi_level": {"−1.5 to 0 eV": 0.28, "−0.3 to 0 eV": 0.29, "0 to 0.3 eV": 0.23, "0 to 1.5 eV": 0.27}, "shares_at_the_fermi_level_percent": {"Ga 4p": 20, "Ag 4d": 7, "Ga 4s": 6, "the rest": 66}, "states_at_the_fermi_level_per_eV_per_atom_of_its_element": {"Ag 4d": 0.036, "Zn 3d": 0.006, "Ga 4s": 0.087, "Ga 4p": 0.3}}, "ground_state": {"method": "r²SCAN", "program": "our DFT code", "energy_above_hull_meV_per_atom": 52, "magnetic_order": "none"}, "notes_on_the_results": {"notes": ["Within 1.5 eV of the Fermi level the density of states, per eV and atom and averaged over about 0.1 eV, is highest (0.31) at +1.05 eV. Within 1.5 eV of the Fermi level it is lowest (0.23) at +0.30 eV.", "The rest of the states lies in shells that aren't named, such as most elements' outer s, or in no orbital, as between the atoms. At the Fermi level it is so large that the named shells are a poor description. Most metals' empty p shells aren't projected on, so their neighbours' counts and shares take in part of that weight."]}, "run_times": {"this_property": ["Our DFT code, r²SCAN single point with density of states (12 atoms, 240 k-points, 1,584-point k-mesh for the density of states): 40 s on 16 vCPUs (AMD EPYC)."]}}